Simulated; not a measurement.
{"formula": "BeCN2", "space_group": "I-4m2", "property": "point defect", "of": {"defect": "O on N's site"}, "method": {"name": "HSE06 supercell at one k-point, with the atoms held where r²SCAN left them after a search in PBEsol, and corrected for its size", "program": "VASP 6.6.1, with our DFT code for the band gap and the permittivities, and pydefect 0.10.1 for the correction"}, "notes": ["Charges from +1 to −3 were calculated, in a supercell of 80 atoms whose images lie 9.5 Å apart. There, at one mean-value k-point, away from Γ, VASP relaxed 14 defect structures with PBEsol, and then, with r²SCAN, the best at each charge that the defect held. A relaxation stops, often at its first step in the second functional, once it is predicted to gain under 4 meV more in the first or 8 meV in the second, and that gain is counted. One that runs out of steps may have up to 50 meV left. The size correction (after Kumagai and Oba) uses a static permittivity of 4.4 to 10.4 by axis.", "Only the nearest neighbours are listed, so longer bonds may be left out.", "The remaining notes are on the crystal's structure and ground state.", "The gap in r²SCAN is typically 20 to 30% too narrow, by our tests."], "caution": "Some of these results are doubtful; see the notes after them.", "structure": {"cell": {"a": 2.97, "c": 8.571}, "sites": [["Be", "2a", 0, 0, 0], ["C", "2c", 0, 0.5, 0.25], ["N", "4f", 0, 0.5, 0.1076]], "relaxed_in": "r²SCAN", "starting_structure": "a calculated one from the Alexandria database"}, "values": {"host_band_gap_eV": 5.01, "stable_charges": [1, -1, -2, -3], "transition_levels": [{"charges": "+1/-1", "above_valence_band_eV": 2.21, "below_conduction_band_eV": 2.8}, {"charges": "-1/-2", "above_valence_band_eV": 4.6, "below_conduction_band_eV": 0.4}, {"charges": "-2/-3", "above_valence_band_eV": 4.93, "below_conduction_band_eV": 0.08}]}, "ground_state": {"method": "r²SCAN", "program": "our DFT code", "energy_above_hull_meV_per_atom": 57, "magnetic_order": "none"}, "notes_on_the_results": {"notes": ["VASP then ran HSE06 on five of the defect's structures and on the perfect cell, with the atoms held. Those are the states that were stable in r²SCAN or might become so, and the hybrid hasn't tested any other charge. The valence-band top is the perfect cell's highest level, moved by r²SCAN's step from its k-point to the true top, and the gap of 5.0 eV is HSE06's by our DFT code.", "As the Fermi level rises through the gap, the defect's charge goes from +1 to −1, then −2, then −3. (+1/−1) lies 2.21 eV above the valence-band top and 2.80 eV below the conduction-band bottom. It takes more than one electron at once (negative U), and there the charge 0 lies 0.33 eV higher. (−1/−2) lies 4.60 eV above the valence-band top and 0.40 eV below the conduction-band bottom. (−2/−3) lies 4.93 eV above the valence-band top and 0.08 eV below the conduction-band bottom.", "Counting from the valence-band top, the study from r²SCAN's energies, in the same gap, has (+1/−1) at 2.21 eV; (−1/−2) at 4.46 eV; (−2/−3) at 4.95 eV.", "At a charge of +1, it has 1 C at 1.22 Å, where N had 1 C at 1.22 Å. At a charge of −1, it has 1 C at 1.39 Å and 2 Be at 1.70 Å, where N had 1 C at 1.22 Å and 2 Be at 1.75 Å, and 2 C atoms have moved 0.7 Å off their sites. At a charge of −2, with one unpaired electron and 70% of the atoms' spin on two N and one C, it has 1 C at 1.44 Å and 2 Be at 1.64 Å, where N had 1 C at 1.22 Å and 2 Be at 1.75 Å, and 2 C atoms have moved 0.7 to 0.8 Å off their sites. At a charge of −3, it has 1 C at 1.54 Å and 2 Be at 1.60 Å, where N had 1 C at 1.22 Å and 2 Be at 1.75 Å, and 3 C atoms have moved 0.8 Å off their sites.", "That near the conduction-band bottom, and at so high a charge, (−2/−3) may not lie in the gap at all, given the error of the correction for the cell's size.", "In the study in r²SCAN, the last electron at a charge of −2 and −3 is bound hardly more deeply, if at all, than one that traps itself in the perfect crystal, which gains perhaps 0.74 eV with its self-interaction avoided. So it may belong or pass to the host, and those charges may not be stable. HSE06 often makes so wide a gap too narrow, by a few tenths of an eV or, in the widest, by over 2 eV, so levels may lie further from one edge or both than is given, and one just inside the true gap may be missed.", "The remaining notes are on the crystal's structure and ground state.", "The crystal lies 57 meV per atom above another structure of this formula, one from our own calculations in space group Cmc2_1."], "on_the_method": {"known_error": "Twenty donors' levels were 0.13 eV from measured ones on average, but the eight deeper than 0.1 eV were 0.3 off and the worst 1.2."}}, "run_times": {"this_property": ["Our DFT code, r²SCAN single point (4 atoms, 243 k-points): 4 s on 4 vCPUs (AMD EPYC).", "Our DFT code, HSE06 single point with band energies (4 atoms, 147 k-points, bands at 4 k-points): 41 s on 16 vCPUs (AMD EPYC).", "Our DFT code, r²SCAN single point with band energies (4 atoms, 512 k-points, bands at 4 k-points): 4 s on 4 vCPUs (AMD EPYC).", "Our DFT code, r²SCAN DFPT Γ-point phonons, permittivity and Born charges with their ground state (4 atoms, 243 k-points, further k-points of its own for the field's response): 11 s on 4 vCPUs (AMD EPYC).", "pydefect, finite-size charge corrections, 19 runs: 2 to 9 s each on 4 vCPUs (AMD EPYC), summing to 98 s.", "Its runs, timed or not, include those on the perfect crystal, and the semilocal search for the defect's structures."]}}